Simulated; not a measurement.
{"formula": "SrTe2F10", "space_group": "C2/c", "property": "point defect", "of": {"defect": "La on Sr's site"}, "method": {"name": "DD-RSH-CAM supercell at one k-point, with the atoms held where r²SCAN+rVV10 left them after a search in PBEsol, and corrected for its size", "program": "VASP 6.6.1, with our DFT code for the band gap and the permittivities, and pydefect 0.10.1 for the correction", "known_error": "Seventeen donors' levels were 0.19 eV from measured ones on average, but the six deeper than 0.1 eV were 0.4 off and the worst 1.7."}, "notes": ["Charges from +1 to −1 were calculated, in a supercell of 78 atoms whose images lie 9.8 Å apart. There, at one mean-value k-point, away from Γ, VASP relaxed twelve defect structures with PBEsol, and then, with r²SCAN+rVV10, the best at each charge that the defect held. A relaxation stops, often at its first step in the second functional, once it is predicted to gain under 4 meV more in the first or 8 meV in the second, and that gain is counted. One that runs out of steps may have up to 50 meV left. The size correction (after Kumagai and Oba) uses a static permittivity of 7.6 to 13.2 by axis.", "Where La has a partly filled d or f shell, its levels are less sure, since its structures and spins come from semilocal functionals, and a hybrid too can misplace such a shell.", "This La has its usual valence at a charge of +1, so at −1 the last electrons may be trapped on the host's atoms beside it. Only the nearest neighbours are listed, so longer bonds may be left out.", "In our tests on seven alkali halides, DD-RSH-CAM's gap was within 0.45 eV of the measured one in five, and 0.8 and 1.3 eV too wide in the two fluorides. So this gap may be too wide, and levels may lie nearer one edge or both than is given.", "The remaining notes are on the crystal's structure and ground state.", "The gap of a halide in r²SCAN+rVV10 is typically 25 to 35% too narrow, by our tests."], "caution": "Some of these results are doubtful; see the notes after them.", "values": {"host_band_gap_eV": 9.06, "stable_charges": [1, -1], "transition_levels": [{"charges": "+1/-1", "above_valence_band_eV": 6.1, "below_conduction_band_eV": 2.96}]}, "structure": {"cell": {"a": 16.938, "b": 4.642, "c": 9.758, "beta": 110.91}, "sites": [["Sr", "4e", 0, 0.0509, 0.25], ["Te", "8f", 0.1578, 0.4648, 0.5598], ["F", "8f", 0.0587, 0.251, 0.5502], ["F", "8f", 0.0692, 0.4181, 0.8636], ["F", "8f", 0.1055, 0.2657, 0.1567], ["F", "8f", 0.1653, 0.1006, 0.4532], ["F", "8f", 0.2019, 0.2629, 0.7459]], "relaxed_in": "r²SCAN+rVV10", "starting_structure": "a calculated one from the Open Quantum Materials Database"}, "ground_state": {"method": "r²SCAN+rVV10", "program": "our DFT code", "energy_above_hull_meV_per_atom": 0, "magnetic_order": "none"}, "notes_on_the_results": {"notes": ["VASP then ran DD-RSH-CAM on three of the defect's structures and on the perfect cell, with the atoms held. Those are the states that were stable in r²SCAN or might become so, with any other spin that lay lowest in PBEsol but that neither of the two could hold, and the hybrid hasn't tested any other charge. The valence-band top is the perfect cell's highest level, moved by r²SCAN's step from its k-point to the true top, and the gap of 9.1 eV is DD-RSH-CAM's by our DFT code. These values leave out spin–orbit coupling, which narrows the ground state's gap by 0.10 eV. DD-RSH-CAM's share of exact exchange falls from 100% at short range to 39% at long range, which is the inverse of the crystal's electronic permittivity, and is half way between at 0.3 Å.", "As the Fermi level rises through the gap, the defect's charge goes from +1 to −1. (+1/−1) lies 6.10 eV above the valence-band top and 2.96 eV below the conduction-band bottom. It takes more than one electron at once (negative U), and there the charge 0 lies 0.34 eV higher.", "Counting from the valence-band top, the study from r²SCAN+rVV10's energies, in HSE06's gap of 6.6 eV, has (+1/−1) at 4.50 eV. That puts (+1/−1) 2.06 eV below HSE06's conduction-band bottom.", "At a charge of +1, it has 12 F at 2.38 to 2.86 Å, where Sr had 12 F at 2.49 to 2.89 Å. At a charge of −1, it has 9 F at 2.18 to 2.92 Å, where Sr had 12 F at 2.49 to 2.89 Å (of which 3 F are now 3.06 to 3.14 Å away), and lies 0.3 Å off the site, and 2 F atoms have moved 0.9 to 1.1 Å off their sites.", "At a charge of −1, DD-RSH-CAM leaves a force of 1.9 eV/Å, net of any in the perfect cell, on an atom, so that state might gain up to some tenths of an eV by relaxing."]}, "run_times": {"this_property": ["Our DFT code, r²SCAN DFPT permittivity and Born charges with their ground state (26 atoms, 36 k-points, further k-points of its own for the field's response): 22 s on 16 vCPUs (AMD EPYC).", "Our DFT code, RPA@r²SCAN dielectric matrix at one q-point with its ground state (26 atoms, 3 k-points, 1,495 empty bands, 150 eV screening cutoff): 47 s on 16 vCPUs (AMD EPYC).", "Our DFT code, DD-RSH-CAM single point (26 atoms, 16 k-points): 64 s on 16 vCPUs (Intel Xeon).", "Our DFT code, DD-RSH-CAM's screened stand-in single point with band energies (26 atoms, 16 k-points, bands at 4 k-points): 3.3 min on 16 vCPUs (Intel Xeon).", "Our DFT code, r²SCAN single point (26 atoms, 36 k-points): 19 s on 4 vCPUs (AMD EPYC).", "Our DFT code, r²SCAN single point (26 atoms, 108 k-points): 11 s on 16 vCPUs (AMD EPYC).", "Our DFT code, r²SCAN single point with band energies, 3 runs (26 atoms, 36 k-points): from 8 s (bands at 15 k-points) to 17 s (bands at 33 k-points) on 16 vCPUs (AMD EPYC), summing to 38 s.", "Our DFT code, HSE06 single point with band energies (26 atoms, 16 k-points, bands at 4 k-points): 89 s on 16 vCPUs (AMD EPYC).", "Our DFT code, r²SCAN single point with band energies (26 atoms, 60 k-points, bands at 4 k-points): 8 s on 16 vCPUs (AMD EPYC).", "Our DFT code, r²SCAN DFPT Γ-point phonons, permittivity and Born charges with their ground state (26 atoms, 36 k-points, further k-points of its own for the field's response): 61 s on 16 vCPUs (AMD EPYC).", "pydefect, finite-size charge corrections, 13 runs: 2 to 4 s each on 4 vCPUs, summing to 35 s.", "Its runs, timed or not, include those on the perfect crystal, and the semilocal search for the defect's structures."]}}